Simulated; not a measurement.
{"formula": "SrScMg2", "space_group": "P4/mmm", "property": "orbital make-up of the electronic states", "method": {"name": "r²SCAN, with Löwdin's projections of the states", "program": "our DFT code", "known_error": "In our tests on 61 crystals, our DFT code and VASP agreed within 0.05 eV on a centre and 1 point on a share nine times in ten, but another choice of orbitals often changes a share by 10 to 60% of itself, and typically moves a centre by 0.1 eV, or by 0.3 for an early metal's d and 0.7 for a metal's p."}, "notes": ["Our DFT code projects the states on free atoms' orbitals, made orthogonal by Löwdin's method, and our own script averages over energy, so counts and shares are approximate.", "A shell's centre is the mean energy of the middle 80% of its filled states, over all its element's atoms, and its marks are the means around their 10% and 90% points. Its count includes its share of the bonds, so a formally empty shell has one too.", "Energies are from the Fermi level, and states are counted down to −17 eV. A shell may have gaps between its marks, so its centre is a mean and needn't be a level. Weight in a distant band can pull a mark far out, and the centre too.", "Densities of states are of both spins, and are converged to about 5%, except beside narrow peaks and in dips. Those at the Fermi level are averaged over about 0.1 eV, so beside a steep edge they take in its tail.", "The rest of the states lies in shells that aren't named, such as most elements' outer s, or in no orbital, as between the atoms. Most metals' empty p shells aren't projected on, so their neighbours' counts and shares take in part of that weight.", "The empty d shell of Sr is projected on for the shares, and not for the counts.", "The d shells of Sr and Sc are wide enough to take in part of the neighbours' states, so their weight in the filled states and at the Fermi level can be too high."], "caution": "The crystal's structure or ground state is in some doubt; see the notes after the results.", "values": {"filled_shells": {"Sc 3d": {"electrons_per_atom": 2.1, "centre_eV": -0.86, "lower_mark_eV": -2.4, "upper_mark_eV": -0.2}}, "states_at_the_fermi_level_per_eV_per_atom": 0.88, "mean_states_per_eV_per_atom_in_ranges_from_the_fermi_level": {"−1.5 to 0 eV": 0.74, "−0.3 to 0 eV": 0.92, "0 to 0.3 eV": 0.83, "0 to 1.5 eV": 0.89}, "shares_at_the_fermi_level_percent": {"Sc 3d": 36, "Sr 4d": 29, "the rest": 35}, "states_at_the_fermi_level_per_eV_per_atom_of_its_element": {"Sr 4d": 1.02, "Sc 3d": 1.27}}, "structure": {"cell": {"a": 3.823, "c": 8.03}, "sites": [["Sr", "1a", 0, 0, 0], ["Sc", "1b", 0, 0, 0.5], ["Mg", "2h", 0.5, 0.5, 0.2975]], "relaxed_in": "r²SCAN", "starting_structure": "a calculated one from the Alexandria database"}, "ground_state": {"method": "r²SCAN", "program": "our DFT code", "energy_above_hull_meV_per_atom": 87, "magnetic_order": "ferromagnetic", "kind_of_order_is_decided_in_this_method": false}, "notes_on_the_results": {"notes": ["Within 1.5 eV of the Fermi level the density of states, per eV and atom and averaged over about 0.1 eV, is highest (1.75) at the upper end of that range. Within 1.5 eV of the Fermi level it is lowest (0.40) at the lower end of that range.", "The remaining notes are on the crystal's structure and ground state.", "The magnetic order is undecided, since the lowest states are too close to rank with confidence. DFT often gives a metal weak moments that the real one lacks, so this one's may not be real."]}, "run_times": {"this_property": ["Our DFT code, r²SCAN single point with density of states, 2 runs (4 atoms, 405 k-points, 2,312-point k-mesh for the density of states, spin-polarised): 26 to 62 s each on 4 vCPUs.", "Our DFT code, r²SCAN single point with density of states, 2 runs (4 atoms, 1,372 k-points, 2,312-point k-mesh for the density of states, spin-polarised): 37 to 41 s each on 16 vCPUs (Intel Xeon).", "Together these used 27 vCPU-minutes.", "Of these, the runs added for the analysis of the shells (methods run: r²SCAN) used 15 vCPU-minutes.", "Of these, the runs added for the analysis of the Fermi level (methods run: r²SCAN) used 12 vCPU-minutes.", "A calculation may also rest on runs that weren't added for it."]}}